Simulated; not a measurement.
{"formula": "Ac6PuO12", "space_group": "R-3", "property": "electric field gradients and quadrupole couplings", "method": {"name": "r²SCAN+U (U = 1 eV on Pu)", "program": "dft", "known_error": "In our tests on 74 crystals, none a known magnet or with a U, 83 quadrupole couplings lay typically 10% from the measured ones, but small ones can be far off, and in four salts with nearly degenerate d orbitals Fe's Mössbauer splittings were mostly 1.6 to 3 times too large."}, "notes": ["The gradients are for atoms at rest. Vzz is the tensor's principal value of largest size. A coupling is the size of eQVzz/h, for the isotope's tabulated quadrupole moment Q (Stone, IAEA, INDC(NDS)-0833, 2021). A site's number counts its element's sites in the structure's order.", "Spin–orbit coupling is left out, which can move the gradients at and beside Pu. In our tests it moved some heavy elements' by next to nothing, and Bi's in Bi₂Se₃ by over half.", "We haven't compared a gradient at Ac with measurement, so the known error doesn't cover it.", "The remaining notes are on the crystal's structure and ground state.", "r²SCAN+U can choose the wrong magnetic order, or give one to a crystal that really has none."], "caution": "The crystal's structure or ground state is in some doubt; see the notes after the results.", "structure": {"cell": {"a": 10.787, "c": 10.315}, "sites": [["Ac", "18f", 0.0462, 0.2537, 0.6488], ["Pu", "3a", 0, 0, 0], ["O", "18f", 0.038, 0.2275, 0.4048], ["O", "18f", 0.0412, 0.1836, 0.8955]], "relaxed_in": "r²SCAN+U (U = 1 eV on Pu)", "starting_structure": "a calculated one from the Alexandria database"}, "values": {"sites": {"Ac": {"Vzz_1e21_V_per_m2": -38.6, "asymmetry": 0.63}, "Pu": {"Vzz_1e21_V_per_m2": null}, "O1": {"Vzz_1e21_V_per_m2": 1.97, "asymmetry": 0.71, "Vzz_axis": "at 77° to its shortest bond (to Ac)", "isotope": "17O", "quadrupole_coupling_size_MHz": 1.22, "highest_NQR_line_MHz": 0.339}, "O2": {"Vzz_1e21_V_per_m2": 3.6, "asymmetry": 0.31, "Vzz_axis": "towards a neighbouring Pu", "isotope": "17O", "quadrupole_coupling_size_MHz": 2.23, "highest_NQR_line_MHz": 0.656}}}, "ground_state": {"method": "r²SCAN+U", "program": "dft", "energy_above_hull_meV_per_atom": 0, "magnetic_order": "ferromagnetic", "kind_of_order_is_decided_in_this_method": false}, "notes_on_the_results": {"notes": ["In 10²¹ V/m², Vzz comes out as +39.4 (asymmetry 0.30) at Pu. That isn't given as a value, since the f shell may be partly filled, and this calculation can't be relied on for which of its orbitals are filled.", "By Löwdin's projections, O1's p orbital along the axis of Vzz holds 1.60 electrons, and the two across it 1.63 each on average; O2's p orbital along the axis of Vzz holds 1.51 electrons, and the two across it 1.63 each on average. These counts move charge from anions to cations, so they compare only between sites with like neighbours, and to about 0.03 electron. In our tests an imbalance of under 0.2 electron followed the gradient poorly.", "The gradients are those of the magnetic state, whose order, uneven filling of the orbitals or slight distortion can give a site a gradient or an asymmetry that the structure's symmetry forbids. Where it makes a site's atoms differ, the largest is given. Vzz runs from +3.49 to +3.60 at O2. An NQR line leaves out the hyperfine field of that order, which would split it.", "The remaining notes are on the crystal's structure and ground state.", "The ground state's moments on plutonium are the spins alone, without the orbital moments that spin–orbit coupling brings. The real moments on plutonium, and their order, may be quite different, or they may vanish.", "The magnetic order is undecided, since the lowest states are too close to rank with confidence. The spins lie 7.1 Å or more apart and hardly couple, so they would be paramagnetic at all but the lowest temperatures.", "The gap depends on the order: in r²SCAN+U and on the same k-points, another state, with opposed spins and no net moment, has a gap that is 0.09 eV wider.", "An order of the f orbitals shifts atoms by up to 0.02 Å, which is averaged out in the structure that is given.", "The electrons with a U may settle in several states, and this is the lowest that a search found in this cell."]}, "run_times": {"this_property": ["r²SCAN+U single point with electric field gradients (19 atoms, 128 k-points, spin-polarised): 3.0 min on 16 vCPUs (Intel Xeon).", "r²SCAN+U single point (19 atoms, 128 k-points, spin-polarised): 4.0 min on 16 vCPUs (Intel Xeon).", "Together these used 1.9 vCPU-hours."]}}